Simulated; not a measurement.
{"formula": "La2AlGe6", "space_group": "C2/m", "property": "Bader charges", "method": {"name": "r²SCAN, with Bader's analysis of the density", "program": "our DFT code", "known_error": "In our tests on over 100 crystals, our DFT code's and VASP's mean charges of an element differed by 0.01 e in the median, and by about 0.3 e at most, in perchlorates, where our DFT code's match a calculation with all the electrons."}, "notes": ["Sites are numbered by element in the order of the structure's list, and are given only where an element's atoms differ by 0.05 e or more.", "A Bader charge is not an oxidation state: in a salt it's usually smaller, and in an alloy it also counts how the atoms share the space.", "Our own script averages the atoms' charges, and gives any maximum of the density on a bond between two like atoms of a non-metal or metalloid to those atoms.", "Electrons between the atoms, as in an electride, count as an atom's unless the density has a maximum there."], "values": {"mean_charges_e": {"La": 1.43, "Al": 1.55, "Ge": -0.74}, "charges_of_unlike_sites_e": {"Ge1": -0.6, "Ge2": -1.28, "Ge3": -0.86, "Ge4": -0.6, "Ge5": -0.54}, "mean_basin_volumes_Å3": {"La": 22.6, "Al": 9.5, "Ge": 23.9}}, "structure": {"cell": {"a": 8.398, "b": 8.853, "c": 10.873, "beta": 101.34}, "sites": [["La", "8j", 0.085, 0.2481, 0.3349], ["Al", "4i", 0.2004, 0, 0.8066], ["Ge", "4i", 0.0698, 0, 0.1115], ["Ge", "4i", 0.146, 0, 0.5647], ["Ge", "4i", 0.3614, 0, 0.4225], ["Ge", "4i", 0.488, 0, 0.1121], ["Ge", "8j", 0.2207, 0.2884, 0.8881]], "relaxed_in": "r²SCAN", "starting_structure": "a calculated one from the Alexandria database"}, "ground_state": {"method": "r²SCAN", "program": "our DFT code", "energy_above_hull_meV_per_atom": 5, "magnetic_order": "none"}, "run_times": {"this_property": ["Our DFT code, r²SCAN single point with Bader charges (18 atoms, 240 k-points): 41 s on 16 vCPUs (AMD EPYC)."]}}